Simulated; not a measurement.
{"formula": "NaAgSn2Cl6", "space_group": "R3", "property": "band gap", "method": {"name": "HSE06, without phonons or spin–orbit coupling, but for the values that name the coupling", "program": "dft"}, "notes": ["HSE06's band edges were sought on its k-mesh, at points where the ground state's bands lie at or near their edges, and where its own levels pointed to a narrower gap. So a place that symmetry doesn't fix is usually taken from those bands, and is only rough.", "The change that spin–orbit coupling makes to the gap is from HSE06 made self-consistent with it.", "If this is a halide perovskite, its gap with the coupling is far too narrow: in our tests by 0.5 eV with germanium, and in static cubic cells by 1.1 to 2.1 with tin and 1.5 with lead.", "Coordinates of k are in the reciprocal axes of the conventional cell."], "values": {"band_gap_eV": 4.17, "gap_type": "indirect", "valence_top_at": "Γ", "conduction_bottom_at": "zone-boundary point k = (0, 0.5, 1)", "least_direct_gap_eV": 4.32, "least_direct_gap_at": "near k = (0.03, 0.22, 0.33)", "band_gap_with_spin_orbit_eV": 4.08, "least_direct_gap_with_spin_orbit_eV": 4.13}, "structure": {"cell": {"a": 7.307, "c": 17.934}, "sites": [["Na", "3a", 0, 0, 0], ["Ag", "3a", 0, 0, 0.4897], ["Sn", "3a", 0, 0, 0.2029], ["Sn", "3a", 0, 0, 0.6977], ["Cl", "9b", 0.0391, 0.7414, 0.6058], ["Cl", "9b", 0.0378, 0.2963, 0.1082]], "relaxed_in": "r²SCAN+rVV10", "starting_structure": "a calculated one from the Alexandria database"}, "ground_state": {"method": "r²SCAN+rVV10", "program": "dft", "energy_above_hull_meV_per_atom": 39, "band_gap_eV": 3.61, "band_gap_with_spin_orbit_eV": 3.52, "magnetic_order": "none"}, "notes_on_the_results": {"on_the_method": {"known_error": "In our tests on ten ionic halides to which it gave 4 to 6 eV, HSE06 was 1.1 to 2.6 eV narrower than the measured band gap."}}, "run_times": {"this_property": ["HSE06 single point with band energies, 2 runs (10 atoms): 32 s (16 k-points, bands at 2 k-points) and 44 s (3×3×3 k-mesh, bands at 4 k-points) on 16 vCPUs (Intel Xeon).", "HSE06+SOC single point with band energies (10 atoms, 16 k-points, bands at 2 k-points): 4.7 min on 16 vCPUs (Intel Xeon).", "Together these used 96 vCPU-minutes."]}}